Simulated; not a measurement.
{"material": "β-Al₀.₂₅In₀.₂₅Ga₁.₅O₃/β-Ga₂O₃ on β-Al₀.₂₅In₀.₂₅Ga₁.₅O₃(010)", "family": "junctions of β-Ga₂O₃'s alloys", "design": {"substrate": "beta-Al0.25In0.25Ga1.5O3", "face": "010", "first": "beta-Al0.25In0.25Ga1.5O3", "second": "beta-Ga2O3"}, "junction": "β-Al₀.₂₅In₀.₂₅Ga₁.₅O₃/β-Ga₂O₃ on β-Al₀.₂₅In₀.₂₅Ga₁.₅O₃(010)", "structure": "β-gallia", "substrate": "β-Al₀.₂₅In₀.₂₅Ga₁.₅O₃", "face": "(010)", "method": {"program": "dft", "version": "0.2.0 for most permittivities and relaxations of superlattices", "settings": "PAW at 520 eV. Each layer is relaxed in r²SCAN as a strained bulk crystal. Its band edges are those of a dielectric-dependent hybrid, which is PBE0 with its share of exact exchange set once to the inverse of the layer's electronic permittivity in r²SCAN. r²SCAN adds the shifts from a finer k-mesh and from spin–orbit coupling. The potentials at the atoms of an r²SCAN superlattice line up the two layers, whose middles are held while the interfaces relax, and the barriers are the mean of its two interfaces'."}, "check_against_measurements": {"summary": "The barrier for electrons was compared with 10 measured junctions of β-(Al,Ga)₂O₃ on β-Ga₂O₃ (Bhuiyan et al., 2020, 2021 and 2023; Wakabayashi et al., 2018), each a valence offset from photoemission plus measured gaps, with up to 52% Al, which was rounded to eighths. Its mean error was 0.07 eV in a value and 0.12 eV in a change between two junctions, but nine of the ten come from one laboratory and are uncertain by 0.15 to 0.2 eV, and four are on (100), which isn't offered here since its calculated value depends by up to 0.2 eV on where the alloy's cell is cut. The barrier for holes, on which the type of alignment rests, failed its check, and the face's effect, alloys with In or more Al, other substrates and the gaps are unchecked.", "properties": {"barrier for electrons": {"bar": "met", "least_change_taken_as_resolved": "0.2 eV"}}, "failed": {"barrier for holes": "an error in a change of 0.133 eV, against a bar of 0.06 and 0.125 for predicting no change"}}, "warnings": "An alloy is one small ordered cell, the interfaces are undoped, and the atoms don't vibrate. Whether a layer could be grown, or would relax its strain, separate or take another structure, is untested.", "definitions": "The barrier for electrons is the second layer's conduction edge less the first's, and that for holes is the first's valence edge less the second's. Of the four methods, the last is the result, and the only one that the check against measurements speaks of. The substrate only sets the lattice in the plane. Strain is positive under tension, against a lattice that in an alloy is interpolated linearly between calculated ones.", "barriers_from_the_first_layer_into_the_second_eV": {"r²SCAN": {"electrons": -0.028, "holes": 0.043}, "HSE06": {"electrons": -0.002, "holes": 0.045}, "dielectric-dependent hybrid": {"electrons": -0.024, "holes": 0.005}, "that hybrid with spin–orbit coupling": {"electrons": -0.024, "holes": 0.004}}, "calculated_alignment": "between straddling and staggered, as one barrier is under 0.1 eV", "layers": [{"material": "β-Al₀.₂₅In₀.₂₅Ga₁.₅O₃", "is_an_ordered_model_of_an_alloy": true, "strains_along_the_cell_vectors_in_the_plane_percent": [0.0, 0.0], "principal_strains_in_the_plane_percent": [0.0, 0.0], "strain_along_the_growth_percent": -0.11, "mean_bonds_A": {"In–O": 2.138, "Ga–O": 2.009, "Al–O": 1.953, "Ga–O in tetrahedra": 1.846}, "electronic_permittivity_r2scan": 3.7, "share_of_exact_exchange": 0.27, "orbitals_of_the_edges_r2scan": {"valence": {"O 2p": 0.985, "Ga 3d": 0.011}, "conduction": {"O 2s": 0.303, "O 2p": 0.037, "In 5s": 0.122, "Ga 4s": 0.486, "Ga 4p": 0.013, "Al 3s": 0.038}}, "gap_eV": {"r²SCAN": 2.907, "HSE06": 4.023, "dielectric-dependent hybrid": 4.943, "that hybrid with spin–orbit coupling": 4.944}, "structure_before_relaxing_A": {"symbols": ["O", "O", "O", "O", "O", "O", "O", "O", "O", "O", "O", "O", "In", "Ga", "Ga", "Al", "Ga", "Ga", "Ga", "Ga"], "cell": [[5.838, 0.0, 0.0], [-2.859369, 12.045265, 0.0], [0.0, 0.0, 3.07]], "positions": [[0.170384, 1.987469, 0.0], [2.792123, 2.083831, 0.0], [0.082119, 5.974451, 0.0], [2.896512, 6.070814, 0.0], [0.186507, 9.961434, 0.0], [2.808247, 10.057796, 0.0], [4.326197, 0.048181, 1.535], [1.616192, 3.938802, 1.535], [4.237931, 4.035164, 1.535], [-1.259301, 8.010101, 1.535], [1.362438, 8.106463, 1.535], [-1.347566, 11.997084, 1.535], [3.032682, 4.09539, 0.0], [-0.054052, 7.949875, 0.0], [1.375633, 1.927242, 1.535], [1.602998, 10.118023, 1.535], [4.383867, 1.084074, 0.0], [-1.405236, 10.961191, 0.0], [0.024449, 4.938559, 1.535], [2.954182, 7.106706, 1.535]]}, "structure_after_relaxing_A": {"symbols": ["O", "O", "O", "O", "O", "O", "O", "O", "O", "O", "O", "O", "In", "Ga", "Ga", "Al", "Ga", "Ga", "Ga", "Ga"], "cell": [[5.838, 0.0, 0.0], [-2.859369, 12.045265, 0.0], [0.0, 0.0, 3.066602]], "positions": [[0.116045, 1.82715, 0.0], [2.734775, 1.92973, 0.0], [0.149248, 6.06958, 0.0], [2.947449, 6.262261, 0.0], [0.217657, 9.993503, 0.0], [2.738168, 10.078665, 0.0], [4.30809, -0.066874, 1.533301], [1.507021, 3.863717, 1.533301], [4.409213, 4.040103, 1.533301], [-1.200898, 8.090508, 1.533301], [1.393173, 8.232829, 1.533301], [-1.392263, 11.906532, 1.533301], [3.017743, 4.115413, 0.0], [0.001959, 8.01616, 0.0], [1.304704, 1.792245, 1.533301], [1.579164, 10.138457, 1.533301], [4.330613, 0.953373, 0.0], [-1.44043, 10.889695, 0.0], [0.070753, 5.041457, 1.533301], [2.994123, 7.278145, 1.533301]]}}, {"material": "β-Ga₂O₃", "is_an_ordered_model_of_an_alloy": false, "strains_along_the_cell_vectors_in_the_plane_percent": [0.5, 1.03], "principal_strains_in_the_plane_percent": [0.37, 1.36], "strain_along_the_growth_percent": -0.54, "mean_bonds_A": {"Ga–O": 2.004, "Ga–O in tetrahedra": 1.849}, "electronic_permittivity_r2scan": 3.79, "share_of_exact_exchange": 0.264, "orbitals_of_the_edges_r2scan": {"valence": {"O 2p": 0.986, "Ga 4p": 0.006, "Ga 3d": 0.007}, "conduction": {"O 2s": 0.315, "O 2p": 0.009, "Ga 4s": 0.662, "Ga 4p": 0.015}}, "gap_eV": {"r²SCAN": 2.922, "HSE06": 4.067, "dielectric-dependent hybrid": 4.924, "that hybrid with spin–orbit coupling": 4.925}, "structure_before_relaxing_A": {"symbols": ["O", "O", "O", "O", "O", "O", "O", "O", "O", "O", "O", "O", "Ga", "Ga", "Ga", "Ga", "Ga", "Ga", "Ga", "Ga"], "cell": [[5.838, 0.0, 0.0], [-2.859369, 12.045265, 0.0], [0.0, 0.0, 3.02342]], "positions": [[0.170384, 1.987469, 0.0], [2.792123, 2.083831, 0.0], [0.082119, 5.974451, 0.0], [2.896512, 6.070814, 0.0], [0.186507, 9.961434, 0.0], [2.808247, 10.057796, 0.0], [4.326197, 0.048181, 1.51171], [1.616192, 3.938802, 1.51171], [4.237931, 4.035164, 1.51171], [-1.259301, 8.010101, 1.51171], [1.362438, 8.106463, 1.51171], [-1.347566, 11.997084, 1.51171], [3.032682, 4.09539, 0.0], [-0.054052, 7.949875, 0.0], [1.375633, 1.927242, 1.51171], [1.602998, 10.118023, 1.51171], [4.383867, 1.084074, 0.0], [-1.405236, 10.961191, 0.0], [0.024449, 4.938559, 1.51171], [2.954182, 7.106706, 1.51171]]}, "structure_after_relaxing_A": {"symbols": ["O", "O", "O", "O", "O", "O", "O", "O", "O", "O", "O", "O", "Ga", "Ga", "Ga", "Ga", "Ga", "Ga", "Ga", "Ga"], "cell": [[5.838, 0.0, 0.0], [-2.859369, 12.045265, 0.0], [0.0, 0.0, 3.022533]], "positions": [[0.16884, 1.963235, 0.0], [2.801372, 2.093427, 0.0], [0.079957, 5.981104, 0.0], [2.898673, 6.064161, -0.0], [0.177259, 9.951838, -0.0], [2.809791, 10.08203, 0.0], [4.328358, 0.041528, 1.511267], [1.606943, 3.929206, 1.511267], [4.239475, 4.059397, 1.511267], [-1.260845, 7.985868, 1.511267], [1.371687, 8.116059, 1.511267], [-1.349727, 12.003737, 1.511267], [3.018738, 4.113832, 0.0], [-0.040108, 7.931433, 0.0], [1.389577, 1.9088, 1.511267], [1.589053, 10.136464, 1.511267], [4.38613, 1.087802, -0.0], [-1.407499, 10.957462, 0.0], [0.022186, 4.93483, 1.511267], [2.956445, 7.110435, 1.511267]]}}], "superlattice": {"thicknesses_A": {"β-Al₀.₂₅In₀.₂₅Ga₁.₅O₃": 10.7, "β-Ga₂O₃": 10.6}, "atoms_held": [2, 5, 9, 12, 16, 19, 22, 25, 29, 32, 36, 39, 44, 47, 50, 53, 58, 61, 64, 67, 71, 74, 78, 81, 85, 88, 93, 96, 100, 103, 107, 110, 113, 116, 121, 124, 127, 130, 135, 138], "structure_before_relaxing_A": {"symbols": ["O", "O", "O", "O", "O", "O", "O", "O", "O", "O", "O", "O", "O", "O", "O", "O", "O", "O", "O", "O", "O", "O", "O", "O", "O", "O", "O", "O", "O", "O", "O", "O", "O", "O", "O", "O", "O", "O", "O", "O", "O", "O", "In", "In", "In", "In", "Ga", "Ga", "Ga", "Ga", "Ga", "Ga", "Al", "Al", "Al", "Al", "Ga", "Ga", "Ga", "Ga", "Ga", "Ga", "Ga", "Ga", "Ga", "Ga", "Ga", "Ga", "Ga", "Ga", "O", "O", "O", "O", "O", "O", "O", "O", "O", "O", "O", "O", "O", "O", "O", "O", "O", "O", "O", "O", "O", "O", "O", "O", "O", "O", "O", "O", "O", "O", "O", "O", "O", "O", "O", "O", "O", "O", "O", "O", "O", "O", "Ga", "Ga", "Ga", "Ga", "Ga", "Ga", "Ga", "Ga", "Ga", "Ga", "Ga", "Ga", "Ga", "Ga", "Ga", "Ga", "Ga", "Ga", "Ga", "Ga", "Ga", "Ga", "Ga", "Ga", "Ga", "Ga", "Ga", "Ga"], "cell": [[5.838, 0.0, 0.0], [-2.859369, 12.045265, 0.0], [0.0, 0.0, 21.311973]], "positions": [[0.116045, 1.82715, 0.0], [0.116045, 1.82715, 3.066602], [0.116045, 1.82715, 6.133204], [0.116045, 1.82715, 9.199806], [2.734775, 1.92973, 3.066602], [2.734775, 1.92973, 6.133204], [2.734775, 1.92973, 9.199806], [0.149248, 6.06958, 0.0], [0.149248, 6.06958, 3.066602], [0.149248, 6.06958, 6.133204], [0.149248, 6.06958, 9.199806], [2.947449, 6.262261, 3.066602], [2.947449, 6.262261, 6.133204], [2.947449, 6.262261, 9.199806], [0.217657, 9.993503, 0.0], [0.217657, 9.993503, 3.066602], [0.217657, 9.993503, 6.133204], [0.217657, 9.993503, 9.199806], [2.738168, 10.078665, 3.066602], [2.738168, 10.078665, 6.133204], [2.738168, 10.078665, 9.199806], [1.448721, 11.978391, 1.533301], [1.448721, 11.978391, 4.599903], [1.448721, 11.978391, 7.666505], [1.507021, 3.863717, 1.533301], [1.507021, 3.863717, 4.599903], [1.507021, 3.863717, 7.666505], [1.507021, 3.863717, 10.733107], [4.409213, 4.040103, 1.533301], [4.409213, 4.040103, 4.599903], [4.409213, 4.040103, 7.666505], [-1.200898, 8.090508, 1.533301], [-1.200898, 8.090508, 4.599903], [-1.200898, 8.090508, 7.666505], [-1.200898, 8.090508, 10.733107], [1.393173, 8.232829, 1.533301], [1.393173, 8.232829, 4.599903], [1.393173, 8.232829, 7.666505], [-1.392263, 11.906532, 1.533301], [-1.392263, 11.906532, 4.599903], [-1.392263, 11.906532, 7.666505], [-1.392263, 11.906532, 10.733107], [3.017743, 4.115413, 0.0], [3.017743, 4.115413, 3.066602], [3.017743, 4.115413, 6.133204], [3.017743, 4.115413, 9.199806], [0.001959, 8.01616, 3.066602], [0.001959, 8.01616, 6.133204], [0.001959, 8.01616, 9.199806], [1.304704, 1.792245, 1.533301], [1.304704, 1.792245, 4.599903], [1.304704, 1.792245, 7.666505], [1.579164, 10.138457, 1.533301], [1.579164, 10.138457, 4.599903], [1.579164, 10.138457, 7.666505], [1.579164, 10.138457, 10.733107], [4.330613, 0.953373, 0.0], [4.330613, 0.953373, 3.066602], [4.330613, 0.953373, 6.133204], [4.330613, 0.953373, 9.199806], [-1.44043, 10.889695, 3.066602], [-1.44043, 10.889695, 6.133204], [-1.44043, 10.889695, 9.199806], [0.070753, 5.041457, 1.533301], [0.070753, 5.041457, 4.599903], [0.070753, 5.041457, 7.666505], [2.994123, 7.278145, 1.533301], [2.994123, 7.278145, 4.599903], [2.994123, 7.278145, 7.666505], [2.994123, 7.278145, 10.733107], [0.16884, 1.963235, 12.244373], [0.16884, 1.963235, 15.266906], [0.16884, 1.963235, 18.289439], [2.801372, 2.093427, 12.244373], [2.801372, 2.093427, 15.266906], [2.801372, 2.093427, 18.289439], [2.801372, 2.093427, -0.0], [0.079957, 5.981104, 12.244373], [0.079957, 5.981104, 15.266906], [0.079957, 5.981104, 18.289439], [2.898673, 6.064161, 12.244373], [2.898673, 6.064161, 15.266906], [2.898673, 6.064161, 18.289439], [2.898673, 6.064161, -0.0], [0.177259, 9.951838, 12.244373], [0.177259, 9.951838, 15.266906], [0.177259, 9.951838, 18.289439], [2.809791, 10.08203, 12.244373], [2.809791, 10.08203, 15.266906], [2.809791, 10.08203, 18.289439], [2.809791, 10.08203, -0.0], [4.328358, 0.041528, 10.733107], [4.328358, 0.041528, 13.75564], [4.328358, 0.041528, 16.778173], [4.328358, 0.041528, 19.800706], [1.606943, 3.929206, 13.75564], [1.606943, 3.929206, 16.778173], [1.606943, 3.929206, 19.800706], [4.239475, 4.059397, 10.733107], [4.239475, 4.059397, 13.75564], [4.239475, 4.059397, 16.778173], [4.239475, 4.059397, 19.800706], [-1.260845, 7.985868, 13.75564], [-1.260845, 7.985868, 16.778173], [-1.260845, 7.985868, 19.800706], [1.371687, 8.116059, 10.733107], [1.371687, 8.116059, 13.75564], [1.371687, 8.116059, 16.778173], [1.371687, 8.116059, 19.800706], [-1.349727, 12.003737, 13.75564], [-1.349727, 12.003737, 16.778173], [-1.349727, 12.003737, 19.800706], [3.018738, 4.113832, 12.244373], [3.018738, 4.113832, 15.266906], [3.018738, 4.113832, 18.289439], [-0.040108, 7.931433, 12.244373], [-0.040108, 7.931433, 15.266906], [-0.040108, 7.931433, 18.289439], [-0.040108, 7.931433, -0.0], [1.389577, 1.9088, 10.733107], [1.389577, 1.9088, 13.75564], [1.389577, 1.9088, 16.778173], [1.389577, 1.9088, 19.800706], [1.589053, 10.136464, 13.75564], [1.589053, 10.136464, 16.778173], [1.589053, 10.136464, 19.800706], [4.38613, 1.087802, 12.244373], [4.38613, 1.087802, 15.266906], [4.38613, 1.087802, 18.289439], [-1.407499, 10.957462, 12.244373], [-1.407499, 10.957462, 15.266906], [-1.407499, 10.957462, 18.289439], [-1.407499, 10.957462, -0.0], [0.022186, 4.93483, 10.733107], [0.022186, 4.93483, 13.75564], [0.022186, 4.93483, 16.778173], [0.022186, 4.93483, 19.800706], [2.956445, 7.110435, 13.75564], [2.956445, 7.110435, 16.778173], [2.956445, 7.110435, 19.800706]]}, "structure_after_relaxing_A": {"symbols": ["O", "O", "O", "O", "O", "O", "O", "O", "O", "O", "O", "O", "O", "O", "O", "O", "O", "O", "O", "O", "O", "O", "O", "O", "O", "O", "O", "O", "O", "O", "O", "O", "O", "O", "O", "O", "O", "O", "O", "O", "O", "O", "In", "In", "In", "In", "Ga", "Ga", "Ga", "Ga", "Ga", "Ga", "Al", "Al", "Al", "Al", "Ga", "Ga", "Ga", "Ga", "Ga", "Ga", "Ga", "Ga", "Ga", "Ga", "Ga", "Ga", "Ga", "Ga", "O", "O", "O", "O", "O", "O", "O", "O", "O", "O", "O", "O", "O", "O", "O", "O", "O", "O", "O", "O", "O", "O", "O", "O", "O", "O", "O", "O", "O", "O", "O", "O", "O", "O", "O", "O", "O", "O", "O", "O", "O", "O", "Ga", "Ga", "Ga", "Ga", "Ga", "Ga", "Ga", "Ga", "Ga", "Ga", "Ga", "Ga", "Ga", "Ga", "Ga", "Ga", "Ga", "Ga", "Ga", "Ga", "Ga", "Ga", "Ga", "Ga", "Ga", "Ga", "Ga", "Ga"], "cell": [[5.838, 0.0, 0.0], [-2.859369, 12.045265, 0.0], [0.0, 0.0, 21.311973]], "positions": [[0.127379, 1.886312, 0.014439], [0.111229, 1.843351, 3.076458], [0.116045, 1.82715, 6.133204], [0.118058, 1.873206, 9.199766], [2.734412, 1.936751, 3.080234], [2.734775, 1.92973, 6.133204], [2.74459, 1.945933, 9.195857], [0.112591, 6.017442, -0.011936], [0.145157, 6.058042, 3.06332], [0.149248, 6.06958, 6.133204], [0.118797, 6.02111, 9.223288], [2.945413, 6.254899, 3.078838], [2.947449, 6.262261, 6.133204], [2.925936, 6.242175, 9.17478], [0.199561, 9.976389, 0.063203], [0.216836, 9.994933, 3.072446], [0.217657, 9.993503, 6.133204], [0.210477, 9.985222, 9.203834], [2.7394, 10.076117, 3.080952], [2.738168, 10.078665, 6.133204], [2.736864, 10.09275, 9.183425], [1.452232, 11.988931, 1.546072], [1.448721, 11.978391, 4.599903], [1.447571, 11.981952, 7.66787], [1.518736, 3.866136, 1.527831], [1.507021, 3.863717, 4.599903], [1.516331, 3.864554, 7.680026], [1.556788, 3.894063, 10.825457], [4.407029, 4.015551, 1.515615], [4.409213, 4.040103, 4.599903], [4.400057, 4.035939, 7.686972], [-1.200964, 8.066759, 1.547177], [-1.200898, 8.090508, 4.599903], [-1.198044, 8.079594, 7.670124], [-1.230469, 8.034863, 10.723986], [1.384534, 8.218858, 1.551345], [1.393173, 8.232829, 4.599903], [1.38855, 8.228262, 7.669389], [-1.388545, 11.936244, 1.557705], [-1.392263, 11.906532, 4.599903], [-1.392461, 11.91816, 7.661455], [-1.374749, 11.955013, 10.706528], [3.029365, 4.11951, -0.03682], [3.023058, 4.117861, 3.06043], [3.017743, 4.115413, 6.133204], [3.028852, 4.119465, 9.248476], [0.003355, 8.005505, 3.070432], [0.001959, 8.01616, 6.133204], [-0.007205, 7.984671, 9.208935], [1.310922, 1.819785, 1.552039], [1.304704, 1.792245, 4.599903], [1.309898, 1.809049, 7.661855], [1.567173, 10.13626, 1.569268], [1.579164, 10.138457, 4.599903], [1.57688, 10.136625, 7.661949], [1.569146, 10.134933, 10.696157], [4.351357, 0.99408, 0.035892], [4.330151, 0.964251, 3.077734], [4.330613, 0.953373, 6.133204], [4.344935, 0.967739, 9.192361], [-1.441892, 10.891784, 3.071726], [-1.44043, 10.889695, 6.133204], [-1.439125, 10.902944, 9.193187], [0.068586, 5.020997, 1.535818], [0.070753, 5.041457, 4.599903], [0.070457, 5.029791, 7.666564], [2.987427, 7.27659, 1.551716], [2.994123, 7.278145, 4.599903], [2.992012, 7.276981, 7.662788], [2.969376, 7.20213, 10.735936], [0.155634, 1.896209, 12.24097], [0.16884, 1.963235, 15.266906], [0.168048, 1.915616, 18.285254], [2.792112, 2.064544, 12.241981], [2.801372, 2.093427, 15.266906], [2.790332, 2.07417, 18.292353], [2.742508, 1.9502, 0.022291], [0.107933, 6.034869, 12.26473], [0.079957, 5.981104, 15.266906], [0.10469, 6.024868, 18.261692], [2.905531, 6.092007, 12.216445], [2.898673, 6.064161, 15.266906], [2.908656, 6.086937, 18.312554], [2.928708, 6.236872, 0.044161], [0.192307, 9.968467, 12.198118], [0.177259, 9.951838, 15.266906], [0.181525, 9.959501, 18.280868], [2.770197, 10.083447, 12.171336], [2.809791, 10.08203, 15.266906], [2.80878, 10.064915, 18.298099], [2.77021, 10.074241, 0.091049], [4.311123, -0.043743, 10.729358], [4.321519, 0.030527, 13.761108], [4.328358, 0.041528, 16.778173], [4.31761, 0.013772, 19.797594], [1.602998, 3.926385, 13.757791], [1.606943, 3.929206, 16.778173], [1.559973, 3.898689, 19.704273], [4.320811, 4.048964, 10.886047], [4.242674, 4.072426, 13.777696], [4.239475, 4.059397, 16.778173], [4.324858, 4.040923, 19.647227], [-1.264511, 8.006597, 13.754041], [-1.260845, 7.985868, 16.778173], [-1.23588, 8.042512, 19.804884], [1.388815, 8.201588, 10.719727], [1.377339, 8.129353, 13.754298], [1.371687, 8.116059, 16.778173], [1.372496, 8.151673, 19.807373], [-1.359701, 11.975932, 13.73956], [-1.349727, 12.003737, 16.778173], [-1.377042, 11.947748, 19.819757], [3.010833, 4.105575, 12.292364], [3.018738, 4.113832, 15.266906], [3.008535, 4.110527, 18.24809], [-0.028759, 7.973682, 12.247578], [-0.040108, 7.931433, 15.266906], [-0.032664, 7.962492, 18.278553], [-0.014861, 7.97968, 0.010047], [1.342929, 1.84414, 10.718482], [1.382056, 1.881057, 13.744652], [1.389577, 1.9088, 16.778173], [1.349909, 1.845433, 19.80724], [1.598048, 10.139371, 13.738384], [1.589053, 10.136464, 16.778173], [1.599948, 10.140391, 19.82918], [4.363112, 1.040416, 12.224037], [4.38613, 1.087802, 15.266906], [4.371994, 1.0768, 18.294277], [-1.427348, 10.924959, 12.224535], [-1.407499, 10.957462, 15.266906], [-1.411556, 10.945088, 18.283715], [-1.426653, 10.915121, 0.033388], [0.044145, 4.986897, 10.762267], [0.024094, 4.948242, 13.750855], [0.022186, 4.93483, 16.778173], [0.044651, 4.983176, 19.763857], [2.95949, 7.11325, 13.749936], [2.956445, 7.110435, 16.778173], [2.975891, 7.189226, 19.793034]]}}, "run_times": ["r²SCAN relaxation of a strained layer in the DFT code, 2 runs (20 atoms): 23 to 59 s each on 16 vCPUs (AMD EPYC).", "r²SCAN bands and permittivity of a strained layer in the DFT code, 2 runs (20 atoms): 86 to 145 s each on 16 vCPUs (AMD EPYC, Intel Xeon).", "r²SCAN, HSE06, dielectric-dependent hybrid and spin–orbit levels of a strained layer in the DFT code, 2 runs (20 atoms): 95 to 102 s each on 16 vCPUs (AMD EPYC).", "r²SCAN relaxation of the superlattice (140 atoms): 146 s on 16 vCPUs (Intel Xeon)."]}